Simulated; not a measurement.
{"formula": "K2ZrF6", "space_group": "C2/c", "property": "effective masses", "method": {"name": "r²SCAN without spin–orbit coupling or phonons, as the bare bands' conductivity masses, averaged over each edge's carriers at 300 K", "program": "The DFT code and BoltzTraP2 26.3.1"}, "notes": ["A carrier's mass is the harmonic mean over directions.", "The distance to the next band is the least at one k-point, among the states within 0.1 eV of the edge.", "Values are capped at 50 mₑ. A heavier mass is only rough, and the interpolation's noise can make it far too light.", "Coordinates of k are in the reciprocal axes of the conventional cell.", "The remaining notes are on the crystal's structure and ground state.", "The gap of a halide in r²SCAN is typically 25 to 35% too narrow, by our tests."], "caution": "Some of these results are doubtful; see the notes after them.", "structure": {"cell": {"a": 6.554, "b": 11.377, "c": 6.937, "beta": 90.96}, "sites": [["K", "8f", 0.0235, 0.157, 0.0031], ["Zr", "4e", 0, 0.4529, 0.25], ["F", "8f", 0.039, 0.4004, 0.9546], ["F", "8f", 0.1909, 0.307, 0.2796], ["F", "8f", 0.209, 0.015, 0.2851]], "relaxed_in": "r²SCAN", "starting_structure": "a measured one from the Crystallography Open Database"}, "values": {"electron_mass_mₑ": 8.8, "electron_masses_by_direction_mₑ": {"along c": 3.2, "normal to the bc plane": "over 50", "along b": "over 50"}, "electron_density_of_states_mass_mₑ": 10, "effective_density_of_conduction_states_at_300_K_per_cm3": 8.5e+20, "conduction_bottom_at": "Γ", "distance_to_the_next_conduction_band_eV": 0.21, "hole_mass_mₑ": 13, "hole_masses_by_direction_mₑ": {"along b": 7.2, "normal to the bc plane": 12, "along c": "over 50"}, "hole_density_of_states_mass_mₑ": 16, "effective_density_of_valence_states_at_300_K_per_cm3": 1.5e+21, "valence_top_at": "zone-boundary point k = (0, 1, 0)", "distance_to_the_next_valence_band_eV": 0.0}, "ground_state": {"method": "r²SCAN", "program": "dft", "energy_above_hull_meV_per_atom": 0, "magnetic_order": "none"}, "notes_on_the_results": {"notes": ["Electrons, whose edge lies at Γ: 3.16 mₑ along c, 69 normal to the bc plane and 110 along b, with a harmonic mean of 8.82. Their density-of-states mass, with all bands and valleys, is 10.4 mₑ. At the edge's own wavevector, the next band lies 0.40 eV higher. Among the states within 0.1 eV of the edge, that vertical distance falls to about 0.21 eV.", "Holes, whose edge lies at the zone-boundary point k = (0, 1, 0): 7.17 mₑ along b, 11.9 normal to the bc plane and 68 along c, with a harmonic mean of 12.6. Their density-of-states mass, with all bands and valleys, is 15.6 mₑ. At the edge's own wavevector, the next band lies 0.04 eV lower. Among the states within 0.1 eV of the edge, that vertical distance falls to zero."], "on_the_method": {"known_error": "We have no test on bands as narrow as its electrons' and holes', whose masses depend strongly on the functional, and whose real carriers often hop as small polarons."}}, "run_times": {"this_property": ["r²SCAN single point with band energies, 4 runs (18 atoms, 36 k-points): from 9 s (bands at 74 k-points) to 24 s (bands at 320 k-points) on 16 vCPUs (AMD EPYC), summing to 78 s.", "r²SCAN single point with band energies, 2 runs (18 atoms, 36 k-points): 9 s (bands at 5 k-points) and 10 s (bands at 1 k-point) on 4 vCPUs (AMD EPYC).", "BoltzTraP2, band interpolation and Boltzmann transport (18 atoms, 8 bands, 336 irreducible k-points): 8 s on 4 vCPUs (AMD EPYC).", "Together these used 23 vCPU-minutes."]}}